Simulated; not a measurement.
{"step": "In–O + H₂O → In–OH + H–O", "site": "one of the stack's own In–O bonds", "place": "3.3 Å into the amorphous In₃GaZn₂O₈ from interface 2, amorphous In₃GaZn₂O₈ over amorphous Al₂O₃", "stack": "amorphous Al₂O₃ on amorphous In₃GaZn₂O₈", "series": ["the reactions of one bond (at In22–O65, one of the stack's own In–O bonds) in a stack of amorphous Al₂O₃ on amorphous In₃GaZn₂O₈, by the reagent", "the step X–Y + H₂O → X–OH + H–Y (X and Y are the bond's own atoms), at the bonds of one interface in a stack of amorphous Al₂O₃ on amorphous In₃GaZn₂O₈, at interface 2, amorphous In₃GaZn₂O₈ over amorphous Al₂O₃"], "model": "The clean cell has 270 atoms and is 11.0 × 11.0 Å in the plane. It repeats 15 Å of amorphous In₃GaZn₂O₈ and 12 Å of amorphous Al₂O₃, with no vacuum. The periodic stack has 15 Å of amorphous In₃GaZn₂O₈ and 12 Å of amorphous Al₂O₃, with two abrupt interfaces and no hydrogen. Both glasses were melted and quenched together, with walls to keep their cations from mixing, on the learned potential NEP89, and then annealed on the learned potential PET-MAD, while a restraint kept the layers from polarising along the normal. This one was chosen from 8 that r²SCAN relaxed, by their energies, gaps, built-in fields and odd coordinations. It was quenched as InGaZnO₄, and In then replaced half of the Ga, evenly in depth and on the sites with more neighbours. r²SCAN aged it by keeping whichever of 882 local disturbances lowered it, and relaxed its atoms and its period at a fixed area. The glass rearranged on that replacement, with atoms moving by up to 2.1 Å, so a site may have other neighbours than in the InGaZnO₄ stack. It is one model of many possible local structures.", "method": "Plane-wave PAW DFT in our DFT code, with waves that fade out about a cutoff of 510 eV and end at 561, the one k-point (¼, ¼, ¼) and 0.01 eV of Gaussian smearing. A model of springs sketched routes for this step, with its possible partners and the sides from which they meet. PET-MAD and another learned potential followed those, and proposed 2 routes. The meta-GGA r²SCAN took a single point at each one's top, and relaxed the ends of each, with all atoms free in a fixed lattice. It ran a climbing-image nudged elastic band of five inner images on 1 of them. The screened hybrid HSE06 then relaxed that route's ends and band again. The values in the double range-separated hybrid HISS are single points on HSE06's structures. The values in r²SCAN+rVV10 and the GGA RPBE are single points on r²SCAN's structures. The periodic images of each stage's fitted dipole are removed by this study's own model of layered dielectrics. Every functional's start, top and end were solved with a search for lower electronic states. This is one step at one site of one model, and another mechanism can be lower. The energies have no vibrations, tunnelling or temperature.", "known_errors": "Against 10 measured activation energies of H₂'s reaction with dangling bonds and of the H's loss, with zero-point terms, HSE06 was 0.35 eV off on average (16% of their size). That missed our marks, but beat predicting no change between like cases. The others' mean misses were: HISS 0.36 eV (17%), r²SCAN 0.39 eV (18%). At the Si and Ge of a channel, its barriers counted from H₂ in the gas were on average 0.33 eV too low (21%), and its energies to free an H atom 0.48 eV too high (18%). Some of the measured barriers count from H₂ dissolved in the oxide, which could move that first error by 0.1 eV (6%) either way. Those are all in Si, SiGe, SiC or SiO₂, and no other material's, passivant's or step's energy was checked. In 162 cases drawn at random, a wider search from another seed found a top over 0.1 eV lower in r²SCAN for 11, by up to 1.05 eV (65% of its barrier). In 124 cases, VASP's r²SCAN barrier on the same structures differed by 0.01 eV on average (0.9%).", "notes": ["In HSE06 and r²SCAN the program warned that an end may lie above its minimum, which would make the barrier from it too low.", "The two paths differ in whether O89–Al143, O134–Al179 and Zn44–O104 change, so some of the functionals' spread may come from that."], "conventions": "The reaction energy is the end's less the start's. Each is this route's own local minimum, with the reactants or the products side by side, and their lowest form can lie well under it. Atoms keep their numbers in the clean stack, but for added ones and the site's own H, which follow those, and z runs across the layers. Each near atom is given in one periodic image, so a bond may cross the cell's edge. An IAO charge is an atom's charge in our DFT code's intrinsic atomic orbitals.", "bonds_in_HSE06": {"broken": ["In24–O248", "In34–O231", "Zn46–O136", "Zn60–O64", "O89–Al143", "O134–Al179", "O271–H273"], "formed": ["In22–O271", "In24–O231", "In35–O271", "In37–O64", "Zn44–O104", "Zn46–O77", "Zn46–O128", "Zn60–O231", "O65–H273", "O134–Al171"]}, "barrier_eV": {"HSE06": 0.41, "HISS": 0.44, "r²SCAN": 0.37, "r²SCAN+rVV10": 0.36, "RPBE": 0.37}, "reverse_barrier_eV": {"HSE06": 0.74, "HISS": 0.92, "r²SCAN": 0.71, "r²SCAN+rVV10": 0.7, "RPBE": 0.5}, "reaction_energy_eV": {"HSE06": -0.33, "HISS": -0.48, "r²SCAN": -0.33, "r²SCAN+rVV10": -0.34, "RPBE": -0.13}, "eV over the neutral site alone and H₂O in the gas": {"start": {"HSE06": 0.6, "HISS": 0.57, "r²SCAN": 0.25, "r²SCAN+rVV10": -0.04, "RPBE": 1.14}, "top": {"HSE06": 1.01, "HISS": 1.01, "r²SCAN": 0.62, "r²SCAN+rVV10": 0.32, "RPBE": 1.51}, "end": {"HSE06": 0.27, "HISS": 0.09, "r²SCAN": -0.09, "r²SCAN+rVV10": -0.38, "RPBE": 1.01}}, "agreement_of_the_functionals": {"spread_of_the_barrier": "0.08 eV, or 20% of HSE06's barrier", "all_give_the_reaction_energy_one_sign": true}, "paths": {"HSE06": {"distance_along_it_angstrom": [0.0, 0.89, 1.67, 2.5, 3.46, 4.54, 5.69], "uncorrected_energy_eV": [0.0, -0.01, 0.09, 0.41, 0.06, -0.26, -0.33], "lengths_angstrom": {"In22–O65": [2.29, 2.22, 2.21, 2.25, 2.29, 2.42, 2.56], "In22–O271": [3.21, 3.17, 3.01, 2.87, 2.81, 2.54, 2.3], "In24–O231": [3.23, 3.15, 3.0, 2.83, 2.66, 2.56, 2.34], "In24–O248": [2.33, 2.34, 2.38, 2.46, 2.56, 2.72, 3.1], "In34–O231": [2.16, 2.17, 2.19, 2.23, 2.78, 3.32, 3.47], "In35–O271": [3.22, 3.2, 2.79, 2.34, 2.3, 2.32, 2.45], "In37–O64": [2.75, 2.77, 2.71, 2.65, 2.4, 2.19, 2.18], "Zn44–O104": [2.66, 2.68, 2.67, 2.65, 2.62, 2.56, 2.28], "Zn46–O77": [2.73, 2.12, 2.09, 2.08, 2.07, 2.07, 2.06], "Zn46–O128": [3.12, 2.4, 2.27, 2.18, 2.11, 2.09, 2.08], "Zn46–O136": [2.2, 2.92, 3.01, 3.08, 3.14, 3.14, 3.16], "Zn60–O64": [2.05, 2.05, 2.06, 2.08, 2.18, 2.55, 2.74], "Zn60–O231": [3.14, 3.13, 2.98, 2.83, 2.25, 2.0, 2.0], "O65–H273": [2.12, 2.03, 1.76, 1.18, 0.97, 0.96, 0.96], "O89–Al143": [2.24, 2.43, 2.46, 2.48, 2.49, 2.54, 2.57], "O134–Al171": [2.48, 2.55, 2.45, 2.47, 2.42, 2.3, 2.07], "O134–Al179": [2.11, 2.08, 2.12, 2.12, 2.14, 2.24, 2.53], "O271–H273": [0.97, 0.97, 0.98, 1.24, 1.97, 2.56, 2.78]}}, "r²SCAN": {"distance_along_it_angstrom": [0.0, 0.8, 1.59, 2.3, 3.19, 4.07, 5.01], "uncorrected_energy_eV": [0.0, -0.01, 0.11, 0.37, 0.03, -0.28, -0.34], "lengths_angstrom": {"In22–O65": [2.28, 2.23, 2.22, 2.26, 2.3, 2.38, 2.52], "In22–O271": [3.18, 3.12, 2.97, 2.84, 2.77, 2.55, 2.31], "In24–O231": [3.18, 3.1, 2.97, 2.85, 2.73, 2.7, 2.41], "In24–O248": [2.33, 2.34, 2.37, 2.41, 2.46, 2.49, 2.81], "In34–O231": [2.17, 2.18, 2.2, 2.24, 2.69, 3.23, 3.37], "In35–O271": [3.18, 3.15, 2.69, 2.36, 2.32, 2.32, 2.4], "In37–O64": [2.74, 2.74, 2.65, 2.59, 2.37, 2.2, 2.19], "Zn46–O77": [2.68, 2.14, 2.12, 2.11, 2.1, 2.09, 2.07], "Zn46–O128": [3.08, 2.37, 2.25, 2.18, 2.1, 2.08, 2.08], "Zn46–O136": [2.23, 2.92, 2.99, 3.05, 3.12, 3.14, 3.16], "Zn60–O64": [2.06, 2.07, 2.09, 2.11, 2.2, 2.48, 2.63], "Zn60–O231": [3.11, 3.1, 2.94, 2.81, 2.29, 1.99, 1.99], "O65–H273": [2.07, 1.98, 1.73, 1.2, 0.97, 0.97, 0.97], "O134–Al171": [2.51, 2.53, 2.49, 2.51, 2.46, 2.43, 2.2], "O271–H273": [0.97, 0.98, 0.99, 1.24, 1.98, 2.47, 2.76]}}}, "hydrogen's_vibrations_in_r²SCAN": {"moving_atoms_with_all_others_held": ["H273"], "harmonic_modes_per_cm": {"start": [653, 1153, 3501], "top": ["802i", 1318, 1482], "end": [626, 766, 3627]}, "zero_point_energy_to_add_eV": {"barrier": {"H": -0.155, "D": -0.11}, "reverse_barrier": {"H": -0.138, "D": -0.097}, "reaction_energy": {"H": -0.018, "D": -0.013}}}, "rates": {"about": "Estimates as (kT/h) exp(−barrier/kT), with any zero-point term above, and with no entropy or tunnelling. They are for atoms that already lie as at that end, so the supply of a reactant isn't in them. A barrier under 0.15 eV has none, nor has a path with no top between its ends, or an end that is held or that lies over a dip. The isotope ratio is from the harmonic partition functions of the modes above. An error of 0.1 eV is a factor of 18 at 125 °C, and of 6 at 400 °C.", "forward at 125 °C": {"log10_per_second": {"HSE06": 9.7, "HISS": 9.3, "r²SCAN": 10.2, "r²SCAN+rVV10": 10.3, "RPBE": 10.2}, "spread_in_decades": 1.0, "rate_over_that_with_D_for_every_moving_H": 4.2}, "forward at 400 °C": {"log10_per_second": {"HSE06": 11.2, "HISS": 11.0, "r²SCAN": 11.5, "r²SCAN+rVV10": 11.6, "RPBE": 11.5}, "spread_in_decades": 0.6, "rate_over_that_with_D_for_every_moving_H": 2.5}, "reverse at 125 °C": {"log10_per_second": {"HSE06": 5.3, "HISS": 3.0, "r²SCAN": 5.7, "r²SCAN+rVV10": 5.8, "RPBE": 8.3}, "spread_in_decades": 5.3, "rate_over_that_with_D_for_every_moving_H": 3.8}, "reverse at 400 °C": {"log10_per_second": {"HSE06": 8.6, "HISS": 7.3, "r²SCAN": 8.9, "r²SCAN+rVV10": 8.9, "RPBE": 10.4}, "spread_in_decades": 3.1, "rate_over_that_with_D_for_every_moving_H": 2.4}}, "electrons_in_HSE06": {"gap of amorphous In₃GaZn₂O₈, eV": 2.26, "start": {"iao_charges": {"O271": -0.67, "H272": 0.38, "H273": 0.37, "In22": 1.17, "O65": -0.99}}, "top": {"iao_charges": {"O271": -0.76, "H272": 0.36, "H273": 0.36, "In22": 1.18, "O65": -0.92}}, "end": {"iao_charges": {"O271": -0.74, "H272": 0.38, "H273": 0.36, "In22": 1.21, "O65": -0.85}}}, "ends_in_HSE06": {"start": [{"atom": "O271", "bonds_angstrom": {"H273": 0.966, "H272": 0.999, "In34": 2.33}, "bond_angles_degrees": [105.1, 105.9, 116.6]}, {"atom": "H272", "bonds_angstrom": {"O271": 0.999}}, {"atom": "H273", "bonds_angstrom": {"O271": 0.966}}, {"atom": "In22", "bonds_angstrom": {"O231": 2.102, "O203": 2.157, "O64": 2.188, "O131": 2.216, "O65": 2.294, "O77": 2.336}}, {"atom": "O65", "bonds_angstrom": {"Zn46": 1.966, "In19": 2.128, "In22": 2.294}, "bond_angles_degrees": [97.6, 100.3, 112.8]}], "end": [{"atom": "O271", "bonds_angstrom": {"H272": 0.964, "In34": 2.184, "In22": 2.301, "In35": 2.451}, "bond_angles_degrees": [89.5, 102.2, 107.8, 117.2, 118.0, 120.2]}, {"atom": "H272", "bonds_angstrom": {"O271": 0.964}}, {"atom": "H273", "bonds_angstrom": {"O65": 0.961}}, {"atom": "In22", "bonds_angstrom": {"O231": 2.109, "O203": 2.117, "O64": 2.21, "O131": 2.296, "O271": 2.301}}, {"atom": "O65", "bonds_angstrom": {"H273": 0.961, "Zn46": 2.065, "In19": 2.181}, "bond_angles_degrees": [98.1, 105.9, 124.0]}]}, "near_atoms_in_HSE06_angstrom": {"start": {"H273": [0.49, -0.84, 0.14], "O65": [-0.26, 1.14, 0.11], "O271": [0.71, -1.78, 0.22], "H272": [0.14, -2.24, -0.45], "In22": [1.07, 0.89, 1.96], "In35": [-1.97, -0.38, 1.32], "Zn46": [0.78, 1.35, -1.55], "O114": [1.36, -0.42, -2.16], "O231": [-0.25, -0.68, 2.39], "O77": [2.65, 0.57, 0.28], "O109": [-2.92, -0.2, -0.54], "Al181": [0.32, -1.67, -2.79], "O135": [-0.62, -2.7, -1.72], "In19": [-0.83, 3.16, 0.45], "Zn55": [-2.61, 1.44, -1.57], "O136": [-1.02, 1.85, -2.7], "In34": [0.25, -2.78, 2.27], "In28": [3.15, -0.86, -1.21], "O131": [0.98, 3.08, 1.61], "O256": [-2.17, -2.57, 0.84], "In32": [-2.73, -2.42, -1.2], "O76": [3.39, -2.49, 0.06], "O121": [0.29, -4.35, 0.4], "O203": [2.65, 0.33, 3.32], "O64": [0.27, 1.8, 3.79], "O67": [2.35, -2.67, 2.66], "O128": [2.99, 3.34, -0.61], "Zn60": [-1.78, 1.7, 3.74], "Al143": [-0.54, 3.66, -2.94], "Ga5": [-0.47, -4.68, -1.31], "Zn48": [2.23, -4.17, 0.4], "In24": [-2.25, -1.55, 4.77], "In37": [2.95, 2.22, 4.19], "O89": [0.38, -5.29, -2.95], "O248": [-4.39, -2.08, 5.54], "O104": [-0.1, 0.31, 7.87], "Zn44": [-0.67, 0.48, 10.47], "Al171": [3.59, 4.73, -11.14], "Al179": [1.32, 5.35, 11.99], "O134": [3.26, -5.38, 12.76]}, "top, those over 0.1 Å from the start": {"H273": [0.0, 0.0, 0.0], "O65": [0.01, 1.18, 0.08], "O271": [-0.01, -1.2, 0.32], "H272": [-0.16, -1.81, -0.43], "In22": [1.0, 0.84, 2.08], "In35": [-1.99, -0.52, 1.36], "Zn46": [1.53, 1.59, -1.2], "O114": [1.45, -0.33, -2.14], "O231": [-0.4, -0.62, 2.72], "O77": [2.76, 0.6, 0.16], "Al181": [0.38, -1.57, -2.74], "O136": [-1.12, 1.88, -2.73], "In34": [0.18, -2.72, 2.22], "In28": [3.23, -0.88, -1.28], "O256": [-2.32, -2.65, 0.87], "O76": [3.28, -2.46, 0.05], "O121": [0.29, -4.16, 0.43], "O67": [2.27, -2.6, 2.61], "O128": [2.86, 3.24, -0.68], "Ga5": [-0.45, -4.56, -1.28], "O89": [0.44, -5.14, -2.87]}, "end, those over 0.1 Å from the start": {"H273": [-0.59, 0.74, -0.69], "O65": [-0.15, 1.34, -0.09], "O271": [0.27, -1.23, 1.07], "H272": [0.56, -1.38, 0.16], "In22": [0.95, 0.69, 2.12], "In35": [-2.07, -0.56, 1.4], "Zn46": [1.58, 1.64, -1.19], "O114": [1.38, -0.36, -1.99], "O231": [-0.85, -0.01, 2.97], "O77": [2.72, 0.6, 0.17], "Al181": [0.35, -1.57, -2.7], "O135": [-0.63, -2.6, -1.66], "In19": [-0.89, 3.33, 0.41], "Zn55": [-2.7, 1.47, -1.61], "O136": [-1.16, 1.87, -2.74], "In34": [0.35, -3.15, 2.11], "In28": [3.25, -0.88, -1.27], "O131": [0.82, 2.92, 1.61], "O256": [-2.36, -2.63, 0.85], "O76": [3.28, -2.47, 0.06], "O121": [0.44, -4.31, 0.32], "O203": [2.7, 0.16, 3.19], "O64": [0.75, 1.87, 3.98], "O67": [2.37, -2.84, 2.66], "O128": [2.77, 3.28, -0.67], "Zn60": [-1.94, 1.52, 3.65], "Al143": [-0.6, 3.58, -2.93], "Ga5": [-0.46, -4.53, -1.33], "Zn48": [2.38, -4.3, 0.34], "In24": [-1.78, -1.39, 4.62], "In37": [2.89, 2.13, 4.25], "O89": [0.47, -5.08, -2.89], "O248": [-4.59, -2.19, 5.64], "O104": [-0.14, 0.22, 7.96], "Zn44": [-0.61, 0.42, 10.18], "Al171": [3.6, 4.8, -11.26], "Al179": [1.11, 5.3, 11.98], "O134": [3.4, -5.43, 13.02]}}, "run_times": ["r²SCAN relaxation in our DFT code (270 atoms): 64 s on 16 vCPUs (AMD EPYC).", "r²SCAN single point with a search for lower states in our DFT code, 4 runs (270 to 273 atoms): 129 to 457 s each on 16 vCPUs (AMD EPYC, Intel Xeon).", "sketches of the reaction's routes from a model of springs: 3 s on 2 vCPUs (AMD EPYC).", "searches for saddles and their ends with a learned potential, and not DFT (273 atoms): 30 s on one shared H100.", "r²SCAN single point in our DFT code, 2 runs (273 atoms): 45 to 89 s each on 16 vCPUs (AMD EPYC, Intel Xeon).", "r²SCAN relaxation of a reaction's end in our DFT code, 4 runs (273 atoms): 92 to 330 s each on 16 vCPUs (AMD EPYC, Intel Xeon).", "search of the reaction's routes with the learned potential PET-MAD (273 atoms): 1,024 s on 16 vCPUs (AMD EPYC).", "r²SCAN elastic band in our DFT code (273 atoms): 1,151 s on 16 vCPUs (Intel Xeon).", "HSE06 relaxation in our DFT code (270 atoms): 32 s on one H200.", "HSE06 single point with a search for lower states in our DFT code (270 atoms): 598 s on 32 vCPUs (AMD EPYC).", "HSE06 relaxation of a reaction's end in our DFT code, 2 runs (273 atoms): 17 to 39 s each on one H200.", "HSE06 elastic band in our DFT code (273 atoms): 101 s on one H200.", "HSE06 single point with a search for lower states in our DFT code, 3 runs (273 atoms): 36 s each on one H200.", "HISS single point with a search for lower states in our DFT code, 3 runs (273 atoms): 53 to 54 s each on one H200.", "HISS single point with a search for lower states in our DFT code (270 atoms): 909 s on 32 vCPUs (Intel Xeon).", "RPBE single point with a search for lower states in our DFT code, 4 runs (270 to 273 atoms): 93 to 301 s each on 16 vCPUs (AMD EPYC, Intel Xeon).", "r²SCAN+rVV10 single point with a search for lower states in our DFT code, 4 runs (270 to 273 atoms): 150 to 268 s each on 16 vCPUs (AMD EPYC, Intel Xeon).", "r²SCAN displacements of hydrogen in our DFT code, 3 runs (273 atoms): 143 to 517 s each on 16 vCPUs (AMD EPYC, Intel Xeon)."]}